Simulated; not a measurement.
{"step": "MoOCl4* → MoOCl3* + Cl*", "covered_by": "CH3*, 8 in the cell, or 5.9 a nm²", "face": "Mo₃Si(110)", "about": "Part of a network of reactions for the thermal atomic layer deposition of Mo3Si on itself. The slab was cut from the crystal at rev-vdW-DF2's lattice (a = 4.891 Å), and is 6.7 Å thick, with its lowest 44% of atoms held and Si outermost. In rev-vdW-DF2 it had the lowest surface energy of 15 endings of 5 low-index faces that aren't polar, each in its smallest cell, at chemical potentials midway between those of the film's equilibria with its two neighbouring solids. In rev-vdW-DF2's tests of this slab with Cl, CO and an adatom, a finer k-mesh than the energies' moved an energy of adsorption by up to 0.008 eV (0.5%), a wider cell (where the site was the same) by 0.005 eV (0.3%), and more held layers by 0.05 eV (3.1%), where the percentages are of those energies' mean size.", "method": "Plane-wave PAW DFT in our DFT code. rev-vdW-DF2 made the structures and vibrations, from starts that learned potentials proposed, and r²SCAN+rVV10, optB88-vdW and RPBE are single points on those structures. optB88-vdW is close kin to rev-vdW-DF2, so their agreement shows little. RPBE has no dispersion, so it binds large fragments too weakly, to the slab and to each other. A star marks what is adsorbed. Energies are electronic, with no zero-point energy unless they say so. PET-MAD ran with D3 dispersion. The slab is Mo48Si24, with its lowest 32 atoms held, in a cell of 1.35 nm² by 25 Å, with a dipole correction. Its k-mesh is 2×2 shifted for structures and 3×3 shifted for energies, which are extrapolated from a Gaussian smearing of 0.2 eV. Each energy had a search for lower electronic states. rev-vdW-DF2's also tested for a magnet, and the other methods have spin only where it found one. In a bond or a structure the slab's atoms are marked (s) and the layer's (l), and z is from the slab's highest atom under the layer alone. Atoms count as bonded within 1.22 times the sum of their covalent radii plus 0.1 Å, and hollows of different stacking aren't told apart. Wavenumbers are with the slab held still, so by the reduced mass the stretch of a bond to one of its atoms is too low, by up to about half where that atom is much the lighter. The layer is held still too, so the stretch of a heavy atom's bond to one of its light atoms can be several times too low. The layer's copies are spectators, and whatever the equation names is added to them. Every structure has that same count, which stay whole on the slab but are arranged anew, and its energy is taken against the layer alone, as its own search arranged it, which needn't be the lowest way. What is added can squeeze the spectators into the rest of a small cell, which can cost more than on a wide face at this coverage. Only a metal atom that is added, bare or in a complex, may bond to spectators, and not if one of its ligands is their like. Any other bond to one counts as another species, and so as another step. Whether such a layer would form, or last at a process's temperature, isn't tested here. Each reactant and product is at its lowest found, in a cell of its own with the whole layer. But MoOCl4* was sought by landing the free molecule, so a lower form may lie behind a barrier. A path may pass through such a form, and the values still count from the given one.", "the_layer_alone_in_rev-vdW-DF2": {"copies_by_their_bonds": {"C to 1 Si": 8}}, "search": "The learned potential PET-MAD began 18 scans and 40 guesses with the bonds half made, tried tops in 80 further arrangements of the spectators, and refined the lowest. DFT tried 4 of its lowest paths, and a lower one may exist. Moves between sites, of the spectators too, are taken to be faster than the step.", "known_errors": ["Against 15 barriers of small molecules on Ru, Rh, Ir and NiAl, derived from measurements (three are those of functionals that match molecular beams, one of them RPBE), the mean absolute error was 0.41 eV (46% of the mean size) in rev-vdW-DF2, 0.50 (55%) in r²SCAN+rVV10, 0.35 (39%) in optB88-vdW and 0.16 (18%) in RPBE. On average rev-vdW-DF2 put the 7 from the gas 0.56 eV (77%) too low, the 5 splittings on the surface 0.29 eV (31%) too low and the 3 recombinations 0.28 eV (22%) too high. In rev-vdW-DF2, 29 differences between them of over 0.2 eV (0.87 on average) were 58% off, and 86% had the right sign. So rev-vdW-DF2 missed our pass mark (0.2 eV and 25%, with differences under 50% off and 85% right in sign). RPBE met it. Trends between faces are barely tested. No measured case had a halogen, a precursor or a large ligand, or was on Mo or a silicide.", "In all 26 whole reactions that were checked against tabulated enthalpies (of metal halides, carbonyls and RuO₄), all four methods put the way from the gaseous precursor to the film too far uphill, by a mean 1.6 to 1.9 eV a molecule (47% to 57% of the mean size). Their spread doesn't show this error, and how it's shared among the steps is unknown.", "That check is of clean faces. Among spectators only two values were checked, water's binding among O on Ru and CO's barrier to burning among O on Rh (with 0.44 of a layer, against the measured 0.5), and the mean absolute error was 0.18 eV (20% of the mean size) in rev-vdW-DF2, 0.33 (37%) in r²SCAN+rVV10, 0.18 (21%) in optB88-vdW and 0.27 (30%) in RPBE. These are too few for a pass.", "A lower arrangement may exist. A fragment that is no step's reactant has seldom had such a start.", "Of 161 random states and tops on covered faces, a search twice as long from another seed found one lower by over 0.1 eV for 29 (18%), by 1.12 eV at most, and only a higher one for 25. It found one for 1 of the 2 that had none.", "In 14 random cases with no spin in the narrower cells, VASP's r²SCAN+rVV10 gave the saddles' heights over their two ends within 0.008 eV of this program's on average (1.0% of their mean size), and 0.04 eV at worst."], "outcome": "On the lowest proposed path DFT found no saddle, and its products relaxed straight back to the reactants. The path may rise further, so the barrier is a lower bound for it. The top is no stationary point: DFT relaxed it with its reacting coordinates held where PET-MAD's path was highest, and with springs on any other bond within the adsorbate that was about to part.", "top_above_the_reactants_eV": {"covered": {"rev-vdW-DF2": 0.37, "r²SCAN+rVV10": 0.27, "optB88-vdW": 0.35, "RPBE": 0.24, "range": "0.13 eV, 42% of their mean size (0.10 eV without RPBE)"}, "clean": {"rev-vdW-DF2": 0.08, "r²SCAN+rVV10": 0.06, "optB88-vdW": 0.05, "RPBE": 0.01}}, "top_above_the_free_molecule_eV": {"covered": {"rev-vdW-DF2": -2.24, "r²SCAN+rVV10": -2.63, "optB88-vdW": -2.26, "RPBE": 0.77, "range": "3.40 eV, 172% of their mean size (0.39 eV without RPBE)", "signs": "differ, but only by RPBE's"}, "clean": {"rev-vdW-DF2": -3.41, "r²SCAN+rVV10": -3.62, "optB88-vdW": -3.44, "RPBE": -1.62}}, "entrance": "PET-MAD pressed the molecule through the layer onto the slab and lifted it off in several ways, and DFT relaxed only the highest point of the lowest one or two, with the height of its centre held and springs that keep its bonds from stretching far, which can raise it. A point whose layer then moved by over 0.8 Å is passed over, so the easiest way in may be lower. It lay 5.1 Å from the slab, and at -0.78 eV against the free molecule in rev-vdW-DF2. So no clear barrier over the gas was seen, but the potential may hide one further in. The layer moved by up to 0.6 Å in that relaxation, so a point further in may lie higher.", "rates": {"about": "By transition-state theory, at kT/h over the highest in free energy of the top and the two sides, with no tunnelling, diffusion or count of equivalent paths. Where two fragments meet, a constant is per site, and is to be multiplied by both coverages. The adsorbate's atoms vibrate harmonically on a rigid slab, with imaginary modes and those under 50 cm⁻¹ raised to that, which understates the entropy of what is loosely bound. They leave out the layer's own vibrations and the entropy of its arrangements. The products apart have no energy here, so no rise to them is counted.", "°C": [200, 300, 400], "forward": {"rev-vdW-DF2_zero_point_change_to_the_top_eV": -0.02, "rev-vdW-DF2_prefactor_over_the_top_at_300_°C_per_s": "9.3e+12", "log10_rate_constant_per_s": {"rev-vdW-DF2": [9.3, 9.9, 10.4], "r²SCAN+rVV10": [10.3, 10.8, 11.2], "optB88-vdW": [9.4, 10.1, 10.5], "RPBE": [10.6, 11.0, 11.4], "range": [1.3, 1.1, 1.0], "range_without_RPBE": [1.0, 0.9, 0.8]}}, "from_the_gas": {"about": "Of an ideal gas that is trapped at every collision, and then either leaves or takes this step, on 15 sites a nm². It assumes a free way to where the path begins, which may be a ready hole in the layer, so the real chance may be orders of magnitude lower.", "collisions_per_site_and_s_at_10_Pa": [5100.0, 4600.0, 4300.0], "log10_chance_per_collision_if_the_way_in_is_free": {"rev-vdW-DF2": [0.0, 0.0, 0.0], "r²SCAN+rVV10": [0.0, 0.0, 0.0], "optB88-vdW": [0.0, 0.0, 0.0], "RPBE": [-14.8, -13.2, -12.0], "range": [14.8, 13.2, 12.0], "range_without_RPBE": [0.0, 0.0, 0.0]}}}, "in_rev-vdW-DF2": {"apart": {"MoOCl4*": "Mo to 3 Mo and 1 Si; Cl to 1 Si; Cl to 1 Mo (×2); O to 1 Mo"}, "along_the_path": {"before": {"eV_against_the_top_on_the_structures_mesh": -0.37, "parting_Mo1–Cl4_Å": 2.4, "bonded": "Mo to 3 Mo and 1 Si; Cl to 1 Si; Cl to 1 Mo (×2); O to 1 Mo"}, "top": {"eV_against_the_top_on_the_structures_mesh": 0.0, "parting_Mo1–Cl4_Å": 3.33, "bonded": "Mo to 2 Mo and 1 Si; Cl to 1 Mo (×2); O to 1 Mo"}}, "at_the_top": {"bonds_to_the_slab_Å": {"Mo1–Si(s)": [2.47], "Mo1–Mo(s)": [2.94, 3.04], "Cl3–Mo(s)": [2.48], "Cl4–Mo(s)": [2.38], "O6–Mo(s)": [2.01]}, "own_bonds_Å": {"Mo1–Cl2": 2.36, "Mo1–Cl3": 2.33, "Mo1–Cl5": 2.38, "Mo1–O6": 1.81}, "bader_charge_e": -1.5, "bader_charges_e": {"Mo1": 1.52, "Cl2": -0.5, "Cl3": -0.51, "Cl4": -0.54, "Cl5": -0.52, "O6": -0.95}, "work_function_eV": {"the_layer_alone": 4.34, "with_it": 5.19}, "wavenumbers_cm-1": "48 65 80 92 114 121 142 152 169 179 229 234 271 303 342 369 446 657", "to_the_nearest_spectators_Å": ["Cl2–H(l) 2.45", "Cl4–H(l) 2.52", "Cl2–H(l) 2.60"], "structure_Å": "Mo1 0.00 0.00 1.82; Cl2 -0.71 -2.08 2.67; Cl3 -2.08 1.03 1.91; Cl4 2.34 -2.36 1.71; Cl5 0.32 0.53 4.12; O6 1.60 0.70 1.33; Mo(s) -1.68 0.63 -0.51; Mo(s) 1.49 0.92 -0.66; Si(s) -0.14 -1.45 -0.17; Mo(s) 2.28 -2.33 -0.68; H(l) -1.95 -4.02 1.83; H(l) 3.48 -0.21 2.36; H(l) -3.25 -1.94 2.17"}}, "notes": ["In RPBE the reactant lies above the free molecule at this structure, so barriers and rates from that state mean little there."], "run_times": ["a search for a fragment's layers with the learned potential PET-MAD (168 atoms): 8,028 s on 16 vCPUs (AMD EPYC).", "anneals by molecular dynamics, and relaxations with a learned potential, and not DFT (104 atoms): 115 s on one shared H100.", "relaxations with a learned potential, and not DFT (104 atoms): 2 s on one shared H100.", "rev-vdW-DF2 relaxation of a slab in our DFT code, 5 runs (104 atoms): 123 to 273 s each on 16 vCPUs (AMD EPYC, Intel Xeon).", "rev-vdW-DF2 single point on a slab in our DFT code, with a search for lower electronic states, 4 runs (104 to 110 atoms): 43 to 696 s each on 16 vCPUs (AMD EPYC, Intel Xeon).", "a search for a fragment's poses with the learned potential PET-MAD (78 atoms): 909 s on 16 vCPUs (AMD EPYC).", "a search for a step's saddles with the learned potential PET-MAD, 2 runs (78 to 110 atoms): 491 to 3,194 s each on 16 vCPUs (AMD EPYC, Intel Xeon).", "a search for a fragment's poses among spectators with the learned potential PET-MAD (110 atoms): 1,309 s on 16 vCPUs (Intel Xeon).", "rev-vdW-DF2 search for a saddle and its ends in our DFT code, with the learned potential PET-MAD choosing the steps (110 atoms): 2,940 s on 16 vCPUs (Intel Xeon).", "r²SCAN+rVV10 single point on a slab in our DFT code, with a search for lower electronic states, 2 runs (104 to 110 atoms): 167 to 294 s each on 16 vCPUs (AMD EPYC, Intel Xeon).", "optB88-vdW single point on a slab in our DFT code, with a search for lower electronic states, 2 runs (104 to 110 atoms): 66 to 113 s each on 16 vCPUs (AMD EPYC, Intel Xeon).", "RPBE single point on a slab in our DFT code, with a search for lower electronic states, 2 runs (104 to 110 atoms): 87 to 99 s each on 16 vCPUs (Intel Xeon).", "rev-vdW-DF2 force constants of an adsorbate by finite differences in our DFT code (110 atoms): 1,961 s on 16 vCPUs (Intel Xeon)."]}